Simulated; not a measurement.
{"formula": "NiGa", "space_group": "Pm-3m", "property": "relaxed structure and ground state", "method": {"name": "r²SCAN-L", "program": "VASP 6.6.1", "in_general": "The crystal is relaxed with density functional theory in VASP, a plane-wave PAW code, using r²SCAN-L, a meta-GGA functional that takes the density's Laplacian in place of the orbitals' kinetic energy, with spin. DFT starts from a learned potential's guess (PET-MAD or PET-OMat) where that lies near the starting structure, and from the starting structure too where the guess goes far. A few collinear magnetic orders are tried wherever a moment survives, and the relaxation keeps the starting symmetry unless such an order lowers it. All this is at 0 K, for perfectly ordered crystals, without zero-point energy, spin–orbit coupling, a Hubbard U or long-range dispersion forces. VASP gives the energies, forces and stresses, and our own optimiser moves the atoms and the cell, with the stress corrected for the finite cutoff. With moments it converges badly in VASP at these settings. In our tests on 16 small magnets a tenth of its runs failed, and only four crystals had a result after four or more hours on 16 CPUs. Four elements that it doesn't take here converged in it to energies that seem too low by over 0.1 eV per atom, and a compound could do the same.", "caveats": ["In our tests this functional took one or more elements, which it isn't run on, to energies that seem too low by over 0.1 eV per atom. A compound could do the same."]}, "structure": {"cell": {"a": 2.898}, "sites": [["Ni", "1a", 0, 0, 0], ["Ga", "1b", 0.5, 0.5, 0.5]], "relaxed_in": "r²SCAN-L", "starting_structure": "a measured one from the Crystallography Open Database", "before_relaxation": {"space_group": "Pm-3m", "cell": {"a": 2.886}, "sites": [["Ni", "1a", 0, 0, 0], ["Ga", "1b", 0.5, 0.5, 0.5]]}}, "values": {"volume_Å3_per_atom": 12.16, "density_g_per_cm3": 8.77, "formation_energy_eV_per_atom": -0.305, "band_gap_eV": 0.0, "magnetic_order": "none"}, "measured": ["Measured at an unlisted temperature: a = 2.886 Å (Guérin and Guivarc’h, Journal of Applied Physics 66, 2122, 1989; COD 1523760). The relaxed volume is 1.2% larger."], "notes_on_the_results": {"notes": ["Relaxed NiGa: space group Pm-3m, 2 atoms in the primitive cell, 12.16 Å³ per atom, 8.77 g/cm³", "Neighbours: Ni has 8 Ga at 2.51 Å and 6 Ni at 2.90 Å. Ga has 8 Ni at 2.51 Å and 6 Ga at 2.90 Å.", "Formation energy: −0.305 eV per atom, from ferromagnetic fcc Ni (space group Fm-3m) and α-Ga (space group Cmce).", "Magnetism: no moments. No lower state came from starting with parallel spins.", "Band gap (r²SCAN-L): none, so it is a metal. The density of states at the Fermi level, averaged over about 0.1 eV, is 0.43 per eV per atom."]}, "run_times": {"this_calculation": ["VASP, r²SCAN-L single point, 4 runs (2 atoms, light settings): from 16 s (1,458 k-points) to 1.8 min (1,458 k-points, spin-polarised) on 4 vCPUs, summing to 3.6 min.", "The learned potential PET-OMat, finite-difference Hessian to precondition DFT's relaxation, 2 runs (2 atoms): 9 to 11 s each on 4 vCPUs (AMD EPYC).", "VASP, r²SCAN-L relaxation, 2 runs (2 atoms, 3 steps): 85 s (2,048 k-points) and 1.7 min (4,394 k-points) on 4 vCPUs (Intel Xeon).", "VASP, r²SCAN-L single point with band energies (2 atoms, 2,048 k-points, bands at 176 k-points): 37 s on 4 vCPUs (Intel Xeon).", "Together these used 31 vCPU-minutes."]}}